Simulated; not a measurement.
{"series": "the step X–H → bare X + H on a nearby anion (X is the site's own atom), at the dangling bonds in a stack of Al₂O₃ on As-terminated GaAs(001)", "what_changes": "the site", "about": "These values are gathered from the members' own records, and the series may have further members that aren't given here. A pair of members is compared in the methods that have both. The methods disagree on it if two put it in opposite orders, each by more than any stated margin, and it's otherwise too close to tell if one is within that margin. Signs are counted likewise. A percentage is null where the mean size is within the margin. Agreement between methods doesn't show that they're right.", "quantities": [{"quantity": "the barrier from the start, in eV", "methods_and_checks": ["Plane-wave PAW DFT, with waves that fade out about a cutoff of 510 eV and end at 561, the one k-point (¼, ¼, ¼) and 0.01 eV of Gaussian smearing. A learned potential proposed each route, and r²SCAN and HSE06 each relaxed its ends and its elastic band, unless a member's note says otherwise. The other hybrids are single points on HSE06's path, and the other functionals on r²SCAN's. Each member has its own lowest route, so the partner atoms can differ, as well as what the series changes. A route has a start and an end. Each is this route's own local minimum, with the reactants or the products side by side, and their lowest form can lie well under it. Against 10 measured activation energies of H₂'s reaction with dangling bonds and of the H's loss, with zero-point terms, HSE06 was 0.35 eV off on average (16% of their size). That missed our marks, but beat predicting no change between like cases. The others' mean misses were: HISS 0.36 eV (17%), r²SCAN 0.39 eV (18%). At the Si and Ge of a channel, its barriers counted from H₂ in the gas were on average 0.33 eV too low (21%), and its energies to free an H atom 0.48 eV too high (18%). Some of the measured barriers count from H₂ dissolved in the oxide, which could move that first error by 0.1 eV (6%) either way. Those are all in Si, SiGe, SiC or SiO₂, and no other material's, passivant's or step's energy was checked. On Al₂O₃ on As-terminated GaAs(001): Its faces' As was allowed to bond to the film's metal but not to O, which sets a large dipole. Eight As atoms there are threefold. In HSE06 the film's bands, and probably its defects' levels with them, lie 1.0 eV lower against the channel than on a cation-terminated (001) face, and the barrier for electrons is 0.4 eV in place of 1.4. Measured barriers are nearer the latter."], "members": [{"member": "a dangling bond on As, backed by two Ga and one Al, at H107, 1.0 Å into the GaAs from interface 2, the lower As-terminated (001) face of GaAs under Al₂O₃", "HSE06": 1.82, "HISS": 2.05, "r²SCAN": 1.82, "RPBE": 1.62}, {"member": "a dangling bond on As, backed by two Ga and one As, at H105, 1.2 Å into the GaAs from interface 1, the upper As-terminated (001) face of GaAs under Al₂O₃", "HSE06": 1.59, "HISS": 1.84, "r²SCAN": 1.54, "RPBE": 1.25}, {"member": "a dangling bond on As, backed by two Ga, at H106, 0.7 Å into the GaAs from interface 1, the upper As-terminated (001) face of GaAs under Al₂O₃", "note": "In HSE06 As101 doesn't end bare, but bonded to Al144 too.", "HSE06": 1.47, "HISS": 1.53, "r²SCAN": 1.53, "RPBE": 1.51}], "agreement": {"margin": 0.05, "all methods": {"on_each_member's_sign": {"agree": 3, "disagree": 0}, "on_each_pair's_order": {"agree": 2, "disagree": 1}}, "HISS against HSE06": {"on_each_member's_sign": {"agree": 3, "disagree": 0}, "on_each_pair's_order": {"agree": 3, "disagree": 0}, "mean_difference": 0.18, "mean_absolute_difference_as_percent_of_the_mean_size": 11.1, "mean_absolute_difference_in_changes_between_members_as_percent_of_their_mean_size": 54.3}, "r²SCAN against HSE06": {"on_each_member's_sign": {"agree": 3, "disagree": 0}, "on_each_pair's_order": {"agree": 2, "disagree": 0, "too_close_to_tell": 1}, "mean_difference": 0.00333, "mean_absolute_difference_as_percent_of_the_mean_size": 2.3, "mean_absolute_difference_in_changes_between_members_as_percent_of_their_mean_size": 31.4}, "RPBE against HSE06": {"on_each_member's_sign": {"agree": 3, "disagree": 0}, "on_each_pair's_order": {"agree": 2, "disagree": 1}, "mean_difference": -0.167, "mean_absolute_difference_as_percent_of_the_mean_size": 11.9, "mean_absolute_difference_in_changes_between_members_as_percent_of_their_mean_size": 108.6}}}, {"quantity": "the reverse barrier, in eV", "methods_and_checks": ["Plane-wave PAW DFT, with waves that fade out about a cutoff of 510 eV and end at 561, the one k-point (¼, ¼, ¼) and 0.01 eV of Gaussian smearing. A learned potential proposed each route, and r²SCAN and HSE06 each relaxed its ends and its elastic band, unless a member's note says otherwise. The other hybrids are single points on HSE06's path, and the other functionals on r²SCAN's. Each member has its own lowest route, so the partner atoms can differ, as well as what the series changes. A route has a start and an end. Each is this route's own local minimum, with the reactants or the products side by side, and their lowest form can lie well under it. Against 10 measured activation energies of H₂'s reaction with dangling bonds and of the H's loss, with zero-point terms, HSE06 was 0.35 eV off on average (16% of their size). That missed our marks, but beat predicting no change between like cases. The others' mean misses were: HISS 0.36 eV (17%), r²SCAN 0.39 eV (18%). At the Si and Ge of a channel, its barriers counted from H₂ in the gas were on average 0.33 eV too low (21%), and its energies to free an H atom 0.48 eV too high (18%). Some of the measured barriers count from H₂ dissolved in the oxide, which could move that first error by 0.1 eV (6%) either way. Those are all in Si, SiGe, SiC or SiO₂, and no other material's, passivant's or step's energy was checked. On Al₂O₃ on As-terminated GaAs(001): Its faces' As was allowed to bond to the film's metal but not to O, which sets a large dipole. Eight As atoms there are threefold. In HSE06 the film's bands, and probably its defects' levels with them, lie 1.0 eV lower against the channel than on a cation-terminated (001) face, and the barrier for electrons is 0.4 eV in place of 1.4. Measured barriers are nearer the latter."], "members": [{"member": "a dangling bond on As, backed by two Ga and one Al, at H107, 1.0 Å into the GaAs from interface 2, the lower As-terminated (001) face of GaAs under Al₂O₃", "HSE06": 0.56, "HISS": 0.67, "r²SCAN": 0.47, "RPBE": 0.39}, {"member": "a dangling bond on As, backed by two Ga and one As, at H105, 1.2 Å into the GaAs from interface 1, the upper As-terminated (001) face of GaAs under Al₂O₃", "HSE06": 1.14, "HISS": 1.28, "r²SCAN": 1.07, "RPBE": 0.99}, {"member": "a dangling bond on As, backed by two Ga, at H106, 0.7 Å into the GaAs from interface 1, the upper As-terminated (001) face of GaAs under Al₂O₃", "note": "In HSE06 As101 doesn't end bare, but bonded to Al144 too.", "HSE06": 0.36, "HISS": 0.38, "r²SCAN": 0.26, "RPBE": 0.28}], "agreement": {"margin": 0.05, "all methods": {"on_each_member's_sign": {"agree": 3, "disagree": 0}, "on_each_pair's_order": {"agree": 3, "disagree": 0}}, "HISS against HSE06": {"on_each_member's_sign": {"agree": 3, "disagree": 0}, "on_each_pair's_order": {"agree": 3, "disagree": 0}, "mean_difference": 0.09, "mean_absolute_difference_as_percent_of_the_mean_size": 13.1, "mean_absolute_difference_in_changes_between_members_as_percent_of_their_mean_size": 15.4}, "r²SCAN against HSE06": {"on_each_member's_sign": {"agree": 3, "disagree": 0}, "on_each_pair's_order": {"agree": 3, "disagree": 0}, "mean_difference": -0.0867, "mean_absolute_difference_as_percent_of_the_mean_size": 12.6, "mean_absolute_difference_in_changes_between_members_as_percent_of_their_mean_size": 3.8}, "RPBE against HSE06": {"on_each_member's_sign": {"agree": 3, "disagree": 0}, "on_each_pair's_order": {"agree": 3, "disagree": 0}, "mean_difference": -0.133, "mean_absolute_difference_as_percent_of_the_mean_size": 19.4, "mean_absolute_difference_in_changes_between_members_as_percent_of_their_mean_size": 11.5}}}, {"quantity": "the reaction energy, in eV", "methods_and_checks": ["Plane-wave PAW DFT, with waves that fade out about a cutoff of 510 eV and end at 561, the one k-point (¼, ¼, ¼) and 0.01 eV of Gaussian smearing. A learned potential proposed each route, and r²SCAN and HSE06 each relaxed its ends and its elastic band, unless a member's note says otherwise. The other hybrids are single points on HSE06's path, and the other functionals on r²SCAN's. Each member has its own lowest route, so the partner atoms can differ, as well as what the series changes. A route has a start and an end. Each is this route's own local minimum, with the reactants or the products side by side, and their lowest form can lie well under it. Against 10 measured activation energies of H₂'s reaction with dangling bonds and of the H's loss, with zero-point terms, HSE06 was 0.35 eV off on average (16% of their size). That missed our marks, but beat predicting no change between like cases. The others' mean misses were: HISS 0.36 eV (17%), r²SCAN 0.39 eV (18%). At the Si and Ge of a channel, its barriers counted from H₂ in the gas were on average 0.33 eV too low (21%), and its energies to free an H atom 0.48 eV too high (18%). Some of the measured barriers count from H₂ dissolved in the oxide, which could move that first error by 0.1 eV (6%) either way. Those are all in Si, SiGe, SiC or SiO₂, and no other material's, passivant's or step's energy was checked. On Al₂O₃ on As-terminated GaAs(001): Its faces' As was allowed to bond to the film's metal but not to O, which sets a large dipole. Eight As atoms there are threefold. In HSE06 the film's bands, and probably its defects' levels with them, lie 1.0 eV lower against the channel than on a cation-terminated (001) face, and the barrier for electrons is 0.4 eV in place of 1.4. Measured barriers are nearer the latter."], "members": [{"member": "a dangling bond on As, backed by two Ga and one Al, at H107, 1.0 Å into the GaAs from interface 2, the lower As-terminated (001) face of GaAs under Al₂O₃", "HSE06": 1.25, "HISS": 1.38, "r²SCAN": 1.35, "RPBE": 1.22}, {"member": "a dangling bond on As, backed by two Ga and one As, at H105, 1.2 Å into the GaAs from interface 1, the upper As-terminated (001) face of GaAs under Al₂O₃", "HSE06": 0.45, "HISS": 0.56, "r²SCAN": 0.47, "RPBE": 0.27}, {"member": "a dangling bond on As, backed by two Ga, at H106, 0.7 Å into the GaAs from interface 1, the upper As-terminated (001) face of GaAs under Al₂O₃", "note": "In HSE06 As101 doesn't end bare, but bonded to Al144 too.", "HSE06": 1.12, "HISS": 1.16, "r²SCAN": 1.27, "RPBE": 1.23}], "agreement": {"margin": 0.05, "all methods": {"on_each_member's_sign": {"agree": 3, "disagree": 0}, "on_each_pair's_order": {"agree": 2, "disagree": 0, "too_close_to_tell": 1}}, "HISS against HSE06": {"on_each_member's_sign": {"agree": 3, "disagree": 0}, "on_each_pair's_order": {"agree": 3, "disagree": 0}, "mean_difference": 0.0933, "mean_absolute_difference_as_percent_of_the_mean_size": 9.9, "mean_absolute_difference_in_changes_between_members_as_percent_of_their_mean_size": 11.3}, "r²SCAN against HSE06": {"on_each_member's_sign": {"agree": 3, "disagree": 0}, "on_each_pair's_order": {"agree": 3, "disagree": 0}, "mean_difference": 0.09, "mean_absolute_difference_as_percent_of_the_mean_size": 9.6, "mean_absolute_difference_in_changes_between_members_as_percent_of_their_mean_size": 16.2}, "RPBE against HSE06": {"on_each_member's_sign": {"agree": 3, "disagree": 0}, "on_each_pair's_order": {"agree": 2, "disagree": 0, "too_close_to_tell": 1}, "mean_difference": -0.0333, "mean_absolute_difference_as_percent_of_the_mean_size": 11.3, "mean_absolute_difference_in_changes_between_members_as_percent_of_their_mean_size": 36.2}}}, {"quantity": "the top's height over the separated reactants, with the site neutral, any molecule in the gas and any carrier at the band edge of GaAs, in eV", "methods_and_checks": ["Plane-wave PAW DFT, with waves that fade out about a cutoff of 510 eV and end at 561, the one k-point (¼, ¼, ¼) and 0.01 eV of Gaussian smearing. A learned potential proposed each route, and r²SCAN and HSE06 each relaxed its ends and its elastic band, unless a member's note says otherwise. The other hybrids are single points on HSE06's path, and the other functionals on r²SCAN's. Each member has its own lowest route, so the partner atoms can differ, as well as what the series changes. A route has a start and an end. Each is this route's own local minimum, with the reactants or the products side by side, and their lowest form can lie well under it. Against 10 measured activation energies of H₂'s reaction with dangling bonds and of the H's loss, with zero-point terms, HSE06 was 0.35 eV off on average (16% of their size). That missed our marks, but beat predicting no change between like cases. The others' mean misses were: HISS 0.36 eV (17%), r²SCAN 0.39 eV (18%). At the Si and Ge of a channel, its barriers counted from H₂ in the gas were on average 0.33 eV too low (21%), and its energies to free an H atom 0.48 eV too high (18%). Some of the measured barriers count from H₂ dissolved in the oxide, which could move that first error by 0.1 eV (6%) either way. Those are all in Si, SiGe, SiC or SiO₂, and no other material's, passivant's or step's energy was checked. On Al₂O₃ on As-terminated GaAs(001): Its faces' As was allowed to bond to the film's metal but not to O, which sets a large dipole. Eight As atoms there are threefold. In HSE06 the film's bands, and probably its defects' levels with them, lie 1.0 eV lower against the channel than on a cation-terminated (001) face, and the barrier for electrons is 0.4 eV in place of 1.4. Measured barriers are nearer the latter."], "members": [{"member": "a dangling bond on As, backed by two Ga and one Al, at H107, 1.0 Å into the GaAs from interface 2, the lower As-terminated (001) face of GaAs under Al₂O₃", "HSE06": 1.86, "HISS": 2.06, "r²SCAN": 1.83, "RPBE": 1.69}, {"member": "a dangling bond on As, backed by two Ga and one As, at H105, 1.2 Å into the GaAs from interface 1, the upper As-terminated (001) face of GaAs under Al₂O₃", "HSE06": 1.59, "HISS": 1.84, "r²SCAN": 1.54, "RPBE": 1.25}, {"member": "a dangling bond on As, backed by two Ga, at H106, 0.7 Å into the GaAs from interface 1, the upper As-terminated (001) face of GaAs under Al₂O₃", "note": "In HSE06 As101 doesn't end bare, but bonded to Al144 too.", "HSE06": 1.47, "HISS": 1.53, "r²SCAN": 1.53, "RPBE": 1.51}], "agreement": {"margin": 0.05, "all methods": {"on_each_member's_sign": {"agree": 3, "disagree": 0}, "on_each_pair's_order": {"agree": 2, "disagree": 1}}, "HISS against HSE06": {"on_each_member's_sign": {"agree": 3, "disagree": 0}, "on_each_pair's_order": {"agree": 3, "disagree": 0}, "mean_difference": 0.17, "mean_absolute_difference_as_percent_of_the_mean_size": 10.4, "mean_absolute_difference_in_changes_between_members_as_percent_of_their_mean_size": 48.7}, "r²SCAN against HSE06": {"on_each_member's_sign": {"agree": 3, "disagree": 0}, "on_each_pair's_order": {"agree": 2, "disagree": 0, "too_close_to_tell": 1}, "mean_difference": -0.00667, "mean_absolute_difference_as_percent_of_the_mean_size": 2.8, "mean_absolute_difference_in_changes_between_members_as_percent_of_their_mean_size": 28.2}, "RPBE against HSE06": {"on_each_member's_sign": {"agree": 3, "disagree": 0}, "on_each_pair's_order": {"agree": 2, "disagree": 1}, "mean_difference": -0.157, "mean_absolute_difference_as_percent_of_the_mean_size": 11.2, "mean_absolute_difference_in_changes_between_members_as_percent_of_their_mean_size": 97.4}}}]}